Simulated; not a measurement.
{"formula": "CoNb2O6", "space_group": "Pbcn", "property": "relaxed structure and ground state", "method": {"name": "HSEsol", "program": "dft", "in_general": "The crystal is relaxed with density functional theory in a plane-wave PAW code, using HSEsol, a hybrid of PBEsol with a quarter of exact exchange at short range, with spin. DFT starts from a learned potential's guess (PET-MAD or PET-OMat) where that lies near the starting structure, and from the starting structure too where the guess goes far. A few collinear magnetic orders are tried wherever a moment survives, and the relaxation keeps the starting symmetry unless such an order lowers it. All this is at 0 K, for perfectly ordered crystals, without zero-point energy, spin–orbit coupling, a Hubbard U or long-range dispersion forces. Here r²SCAN relaxes each crystal first and searches its magnetic orders. HSEsol then relaxes it again on a coarser k-mesh, and its energy is corrected to the usual mesh by the change that r²SCAN shows between the two. In HSE06, where we tested it, that leaves an error of about 2 meV per atom in an insulator, and up to 20 in a metal. Where both functionals give a crystal no moments and a gap of over 0.15 eV, and r²SCAN shows that the coarser mesh displaces its structure, that is corrected in the same way.", "caveats": ["The hcp Co that was compared keeps the crystal's symmetry. In our tests in HSE06, a state of its d orbitals with lower symmetry lay up to 0.11 eV per atom below that, though still above fcc Co.", "HSEsol keeps HSE06's screening length, which HSE06's authors chose partly by its agreement with 13 solids' measured band gaps, and this crystal may have been among them."]}, "notes": ["The hcp Co that was compared keeps the crystal's symmetry. In our tests in HSE06, a state of its d orbitals with lower symmetry lay up to 0.11 eV per atom below that, though still above fcc Co."], "values": {"volume_Å3_per_atom": 11.03, "density_g_per_cm3": 5.7, "formation_energy_eV_per_atom": -2.56, "band_gap_eV": 3.5, "least_direct_gap_eV": 3.53, "magnetic_order": "ferromagnetic", "net_spin_moment_μB_per_formula_unit": 3.0, "largest_atomic_spin_moment_μB": 2.6}, "structure": {"cell": {"a": 14.02, "b": 5.673, "c": 4.993}, "sites": [["Co", "4c", 0, 0.1573, 0.25], ["Nb", "8d", 0.1598, 0.3193, 0.7475], ["O", "8d", 0.0788, 0.1193, 0.9071], ["O", "8d", 0.096, 0.3939, 0.4229], ["O", "8d", 0.2442, 0.3763, 0.0767]], "relaxed_in": "HSEsol", "starting_structure": "a measured one from the Crystallography Open Database", "before_relaxation": {"space_group": "Pbcn", "cell": {"a": 14.148, "b": 5.712, "c": 5.045}, "sites": [["Co", "4c", 0, 0.1818, 0.25], ["Nb", "8d", 0.1616, 0.3242, 0.7445], ["O", "8d", 0.0753, 0.1153, 0.8884], ["O", "8d", 0.0952, 0.3966, 0.4329], ["O", "8d", 0.2477, 0.3762, 0.0693]]}}, "measured": ["Measured at an unlisted temperature: a = 14.148 Å, b = 5.712 Å and c = 5.045 Å (Weitzel, Zeitschrift für Kristallographie 144, 238, 1976; COD 8103680). The relaxed volume is 2.6% smaller. In the measured cell, the relaxed fractional coordinates put every atom within 0.14 Å of its measured place."], "notes_on_the_results": {"notes": ["Relaxed CoNb₂O₆: space group Pbcn, 36 atoms in the primitive cell, 11.03 Å³ per atom, 5.70 g/cm³", "Neighbours: Co has 6 O (2 at 2.05, 2 at 2.07 and 2 at 2.09 Å) [CoO₆ octahedron, angles 82 to 100°]. Nb has 6 O at 1.79 to 2.26 Å [NbO₆ octahedron, uneven bonds, angles 76 to 106°]. O1 has 1 Nb at 1.79 Å and 2 Co at 2.05 and 2.07 Å. O2 has 2 Nb at 1.90 and 2.05 Å and 1 Co at 2.09 Å. O3 has 3 Nb (1 at 1.94, 1 at 2.05 and 1 at 2.26 Å). The shortest Co–Co distance is 3.07 Å, Nb–Nb 3.23 Å and Co–Nb 3.47 Å.", "Formation energy: −2.560 eV per atom, from ferromagnetic fcc Co (space group Fm-3m; HSEsol puts this form 172 meV per atom lower than hcp Co), bcc Nb (space group Im-3m) and O₂ molecules.", "Magnetism: undecided, since HSEsol can't rank its best parallel and opposed orders. The results here are for the one that is ferromagnetic, with a net moment of 3.00 μB per formula unit (μ₀M = 0.352 T). The moments within atomic spheres, whose radii are about 0.4 of each atom's shortest bond and so grow with it, are Co 2.60, O1 0.05 μB. r²SCAN searched the magnetic orders from 12 collinear starts, and its best with opposed spins was then relaxed in HSEsol, as were parallel spins. In HSEsol it lies 0.1 meV per Co below them, which is too little to rank them. In r²SCAN itself, the best order with opposed spins lies 0.6 meV per Co below parallel spins.", "r²SCAN had relaxed the crystal to 11.29 Å³ per atom.", "Band gap (HSEsol): 3.50 eV, indirect, from Γ to a point near k = (0, 0, 0.24). Both edges belong to the minority spin. The least direct gap within one spin is 3.53 eV, at Γ. On this structure r²SCAN's gap is 1.47 eV, and direct. Here k is in the reciprocal axes of the conventional cell."]}, "run_times": {"this_calculation": ["The learned potential PET-OMat, first guess at the structure, which DFT may not use (36 atoms): 11 s on 4 vCPUs (Intel Xeon).", "r²SCAN single point, 10 runs: from 10 s (36 atoms, 18 k-points, light settings) to 1.7 min (72 atoms, 3 k-points, spin-polarised) on 4 vCPUs, summing to 6.6 min.", "r²SCAN single point, 14 runs (spin-polarised): from 8 s (36 atoms, 18 k-points, light settings) to 78 s (72 atoms, 48 k-points) on 16 vCPUs, summing to 8.4 min.", "r²SCAN relaxation (36 atoms, 24 k-points, spin-polarised, 6 steps): 25 s on 16 vCPUs (Intel Xeon).", "HSEsol single point, 2 runs (36 atoms, 6 k-points, spin-polarised): 4.4 to 6.2 min each on 16 vCPUs.", "HSEsol single point, 2 runs (72 atoms, 3 k-points, spin-polarised): 6.6 to 14 min each on 32 vCPUs.", "PBEsol+U single point, 2 runs (36 atoms, 9 k-points, spin-polarised): 13 to 22 s each on 4 vCPUs.", "PBEsol+U single point, 2 runs (72 atoms, 9 k-points, spin-polarised): 10 to 38 s each on 16 vCPUs.", "PBEsol+U search for the lowest filling of the orbitals (36 atoms, 9 k-points, spin-polarised, light settings): 3.6 min on 4 vCPUs (AMD EPYC).", "PBEsol+U search for the lowest filling of the orbitals (72 atoms, 9 k-points, spin-polarised, light settings): 5.2 min on 16 vCPUs (Intel Xeon).", "HSEsol relaxation (72 atoms, 3 k-points, spin-polarised, 6 steps): 22 min on 32 vCPUs (AMD EPYC).", "HSEsol relaxation (36 atoms, 6 k-points, spin-polarised, 7 steps): 22 min on 16 vCPUs (Intel Xeon).", "r²SCAN single point with band energies, 2 runs (36 atoms, 100 k-points, spin-polarised): 36 s (bands at 29 k-points) and 65 s (bands at 77 k-points) on 16 vCPUs (Intel Xeon).", "HSEsol single point with band energies (36 atoms, 18 k-points, bands at 3 k-points, spin-polarised): 11 min on 16 vCPUs (Intel Xeon).", "Together these used 40 vCPU-hours."]}}